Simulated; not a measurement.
{"step": "CO2* → CO* + O*", "covered_by": "CO*, 12 in the cell, or 10.7 a nm²", "face": "Mo(110)", "about": "Part of a network of reactions for the thermal atomic layer deposition of Mo on itself. The slab was cut from the crystal at rev-vdW-DF2's lattice (a = 3.149 Å), and is 6.7 Å thick, with its lowest 50% of atoms held. In rev-vdW-DF2's tests of this slab with Cl, CO and an adatom, a finer k-mesh than the energies' moved an energy of adsorption by up to 0.03 eV (1.5%), a wider cell (where the site was the same) by 0.02 eV (0.8%), and more held layers by 0.02 eV (0.9%), where the percentages are of those energies' mean size. ", "method": "Plane-wave PAW DFT in our DFT code. rev-vdW-DF2 made the structures and vibrations, from starts that learned potentials proposed, and r²SCAN+rVV10, optB88-vdW and RPBE are single points on those structures. optB88-vdW is close kin to rev-vdW-DF2, so their agreement shows little. RPBE has no dispersion, so it binds large fragments too weakly, to the slab and to each other. A star marks what is adsorbed. Energies are electronic, with no zero-point energy unless they say so. PET-MAD ran with D3 dispersion. The slab is Mo64, with its lowest 32 atoms held, in a cell of 1.12 nm² by 22.5 Å, with a dipole correction. Its k-mesh is 2×2 shifted for structures and 3×3 for energies, which are extrapolated from a Gaussian smearing of 0.2 eV. Each energy had a search for lower electronic states. rev-vdW-DF2's also tested for a magnet, and the other methods have spin only where it found one. In a bond or a structure the slab's atoms are marked (s) and the layer's (l), and z is from the slab's highest atom under the layer alone. Atoms count as bonded within 1.22 times the sum of their covalent radii plus 0.1 Å, and hollows of different stacking aren't told apart. Wavenumbers are with the slab held still, so by the reduced mass the stretch of a bond to one of its atoms is too low, by up to about half where that atom is much the lighter. The layer is held still too, so the stretch of a heavy atom's bond to one of its light atoms can be several times too low. The layer's copies are spectators, and whatever the equation names is added to them. Every structure has that same count, which stay whole on the slab but are arranged anew, and its energy is taken against the layer alone, as its own search arranged it, which needn't be the lowest way. What is added can squeeze the spectators into the rest of a small cell, which can cost more than on a wide face at this coverage. Only a metal atom that is added, bare or in a complex, may bond to spectators, and not if one of its ligands is their like. Any other bond to one counts as another species, and so as another step. Whether such a layer would form, or last at a process's temperature, isn't tested here. Each reactant and product is at its lowest found, in a cell of its own with the whole layer.", "the_layer_alone_in_rev-vdW-DF2": {"copies_by_their_bonds": {"C to 1 Mo": 8, "C to 3 Mo": 4}}, "search": "The learned potential PET-MAD began 18 scans and 40 guesses with the bonds half made, tried tops in 112 further arrangements of the spectators, and refined the lowest. DFT tried 3 of its lowest paths, and a lower one may exist. Moves between sites, of the spectators too, are taken to be faster than the step.", "known_errors": ["Against 15 barriers of small molecules on Ru, Rh, Ir and NiAl, derived from measurements (three are those of functionals that match molecular beams, one of them RPBE), the mean absolute error was 0.41 eV (46% of the mean size) in rev-vdW-DF2, 0.50 (55%) in r²SCAN+rVV10, 0.35 (39%) in optB88-vdW and 0.16 (18%) in RPBE. On average rev-vdW-DF2 put the 7 from the gas 0.56 eV (77%) too low, the 5 splittings on the surface 0.29 eV (31%) too low and the 3 recombinations 0.28 eV (22%) too high. In rev-vdW-DF2, 29 differences between them of over 0.2 eV (0.87 on average) were 58% off, and 86% had the right sign. So rev-vdW-DF2 missed our pass mark (0.2 eV and 25%, with differences under 50% off and 85% right in sign). RPBE met it. Trends between faces are barely tested. No measured case had a halogen, a precursor or a large ligand, or was on Mo or a silicide.", "That check is of clean faces. Among spectators only two values were checked, water's binding among O on Ru and CO's barrier to burning among O on Rh (with 0.44 of a layer, against the measured 0.5), and the mean absolute error was 0.18 eV (20% of the mean size) in rev-vdW-DF2, 0.33 (37%) in r²SCAN+rVV10, 0.18 (21%) in optB88-vdW and 0.27 (30%) in RPBE. These are too few for a pass.", "A lower arrangement may exist. A fragment that is no step's reactant has seldom had such a start.", "Of 161 random states and tops on covered faces, a search twice as long from another seed found one lower by over 0.1 eV for 29 (18%), by 1.12 eV at most, and only a higher one for 25. It found one for 1 of the 2 that had none.", "In 14 random cases with no spin in the narrower cells, VASP's r²SCAN+rVV10 gave the saddles' heights over their two ends within 0.008 eV of this program's on average (1.0% of their mean size), and 0.04 eV at worst."], "outcome": "The top is a saddle that was converged on DFT's forces, with a negative curvature along its mode. DFT relaxations from its two sides gave the structures before and after it. Those could stop at 0.05 eV/Å, so either may be a shelf and no true minimum. The saddle's mode hardly changes the reacting C–O distance, so it's mainly another motion, such as a turn, a slide or an approach to the slab.", "top_above_the_reactants_eV": {"covered": {"rev-vdW-DF2": 0.33, "r²SCAN+rVV10": -0.01, "optB88-vdW": 0.57, "RPBE": 1.82, "range": "1.83 eV, 268% of their mean size (0.58 eV without RPBE)"}, "clean": {"rev-vdW-DF2": 0.27, "r²SCAN+rVV10": 0.3, "optB88-vdW": 0.24, "RPBE": 0.19}}, "top_above_the_free_molecule_eV": {"covered": {"rev-vdW-DF2": 0.19, "r²SCAN+rVV10": -0.17, "optB88-vdW": 0.38, "RPBE": 1.87, "range": "2.04 eV, 313% of their mean size (0.55 eV without RPBE)", "signs": "differ"}, "clean": {"rev-vdW-DF2": -1.29, "r²SCAN+rVV10": -1.47, "optB88-vdW": -1.3, "RPBE": -0.39}}, "top_above_the_products_eV": {"covered": {"rev-vdW-DF2": 1.4, "r²SCAN+rVV10": 1.36, "optB88-vdW": 1.45, "RPBE": 1.48, "range": "0.12 eV, 8% of their mean size (0.09 eV without RPBE)"}, "clean": {"rev-vdW-DF2": 1.74, "r²SCAN+rVV10": 1.86, "optB88-vdW": 1.76, "RPBE": 1.77}}, "reaction_energy_eV": {"covered": {"rev-vdW-DF2": -1.07, "r²SCAN+rVV10": -1.36, "optB88-vdW": -0.88, "RPBE": 0.34, "range": "1.70 eV, 186% of their mean size (0.48 eV without RPBE)", "signs": "differ, but only by RPBE's"}, "clean": {"rev-vdW-DF2": -1.47, "r²SCAN+rVV10": -1.56, "optB88-vdW": -1.51, "RPBE": -1.58}}, "rise_of_the_top_from_the_clean_face_eV": {"rev-vdW-DF2": 1.48, "r²SCAN+rVV10": 1.3, "optB88-vdW": 1.68, "RPBE": 2.25, "range": "0.95 eV, 57% of their mean size (0.38 eV without RPBE)", "signs": "agree"}, "rates": {"about": "By transition-state theory, at kT/h over the highest in free energy of the top and the two sides, with no tunnelling, diffusion or count of equivalent paths. Where two fragments meet, a constant is per site, and is to be multiplied by both coverages. The adsorbate's atoms vibrate harmonically on a rigid slab, with imaginary modes and those under 50 cm⁻¹ raised to that, which understates the entropy of what is loosely bound. They leave out the layer's own vibrations and the entropy of its arrangements.", "°C": [200, 300, 400], "forward": {"rev-vdW-DF2_zero_point_change_to_the_top_eV": -0.06, "rev-vdW-DF2_prefactor_over_the_top_at_300_°C_per_s": "2.2e+10", "log10_rate_constant_per_s": {"rev-vdW-DF2": [7.6, 8.0, 8.4], "r²SCAN+rVV10": [11.1, 10.9, 10.8], "optB88-vdW": [4.9, 5.8, 6.5], "RPBE": [-8.3, -5.1, -2.8], "range": [19.4, 16.0, 13.6], "range_without_RPBE": [6.2, 5.1, 4.3]}}, "backward": {"rev-vdW-DF2_zero_point_change_to_the_top_eV": -0.03, "rev-vdW-DF2_prefactor_over_the_top_at_300_°C_per_s": "7.1e+12", "log10_rate_constant_per_s": {"rev-vdW-DF2": [-1.8, 0.8, 2.6], "r²SCAN+rVV10": [-1.3, 1.2, 2.9], "optB88-vdW": [-2.4, 0.3, 2.2], "RPBE": [-2.7, 0.0, 2.0], "range": [1.4, 1.2, 0.9], "range_without_RPBE": [1.1, 0.9, 0.7]}}, "from_the_gas": {"about": "Of an ideal gas that is trapped at every collision, and then either leaves or takes this step, on 15 sites a nm². It assumes a free way to where the path begins, which may be a ready hole in the layer, so the real chance may be orders of magnitude lower.", "collisions_per_site_and_s_at_10_Pa": [12000.0, 11000.0, 10000.0], "log10_chance_per_collision_if_the_way_in_is_free": {"rev-vdW-DF2": [-5.3, -4.9, -4.6], "r²SCAN+rVV10": [-1.4, -1.7, -1.9], "optB88-vdW": [-7.3, -6.6, -6.0], "RPBE": [-23.1, -19.6, -17.1], "range": [21.7, 17.9, 15.2], "range_without_RPBE": [5.9, 4.9, 4.1]}}}, "in_rev-vdW-DF2": {"apart": {"CO2*": "it lies clear of the slab", "CO*": "C to 2 Mo", "O*": "O to 3 Mo"}, "along_the_path": {"before": {"eV_against_the_top_on_the_structures_mesh": -0.13, "parting_C2–O3_Å": 1.37, "bonded": "O to 1 Mo; C to 3 Mo; O to 2 Mo"}, "top": {"eV_against_the_top_on_the_structures_mesh": 0.0, "parting_C2–O3_Å": 1.37, "bonded": "O to 1 Mo; C to 3 Mo; O to 2 Mo"}, "after": {"eV_against_the_top_on_the_structures_mesh": -1.51, "parting_C2–O3_Å": 2.9, "bonded": "C to 1 Mo; O to 3 Mo"}}, "at_the_top": {"bonds_to_the_slab_Å": {"O1–Mo(s)": [2.47], "C2–Mo(s)": [2.21, 2.25, 2.44], "O3–Mo(s)": [2.23, 2.28]}, "own_bonds_Å": {"O1–C2": 1.24, "C2–O3": 1.37}, "bader_charge_e": -1.12, "bader_charges_e": {"O1": -1.04, "C2": 0.95, "O3": -1.03}, "work_function_eV": {"the_layer_alone": 6.63, "with_it": 6.92}, "wavenumbers_cm-1": "157i 147 190 210 263 312 663 896 1510", "to_the_nearest_spectators_Å": ["O3–C(l) 2.95", "O1–C(l) 2.98", "O1–C(l) 3.02"], "structure_Å": "O1 0.00 0.00 2.35; C2 -0.64 0.62 1.49; O3 -1.93 1.08 1.58; Mo(s) 0.60 -0.44 -0.01; Mo(s) -2.14 -0.45 -0.10; Mo(s) -0.29 2.14 -0.14; Mo(s) -3.05 2.11 -0.05; C(l) -3.96 -1.05 1.69; C(l) -0.47 -2.90 1.86; C(l) 2.62 1.42 1.86"}}, "notes": ["CO2* is bound differently on the clean face (O to 2 Mo (×2); C to 2 Mo), so the two faces' values are of unlike states."], "doubts": ["The barrier to getting through the layer from the gas has no estimate here, and may be what limits this step."], "run_times": ["a search for a fragment's layers with the learned potential PET-MAD (104 atoms): 2,762 s on 16 vCPUs (AMD EPYC).", "anneals by molecular dynamics, and relaxations with a learned potential, and not DFT (88 atoms): 91 s on one shared H100.", "relaxations with a learned potential, and not DFT (88 atoms): 1 s on one shared H100.", "rev-vdW-DF2 relaxation of a slab in our DFT code, 4 runs (88 atoms): 81 to 189 s each on 16 vCPUs (AMD EPYC).", "rev-vdW-DF2 single point on a slab in our DFT code, with a search for lower electronic states, 3 runs (88 to 91 atoms): 35 to 352 s each on 16 vCPUs (AMD EPYC, Intel Xeon).", "a search for a fragment's poses with the learned potential PET-MAD (67 atoms): 138 s on 16 vCPUs (AMD EPYC).", "a search for a step's saddles with the learned potential PET-MAD, 2 runs (67 to 91 atoms): 325 to 3,338 s each on 16 vCPUs (AMD EPYC, Intel Xeon).", "a search for a fragment's poses among spectators with the learned potential PET-MAD (91 atoms): 808 s on 16 vCPUs (Intel Xeon).", "rev-vdW-DF2 search for a saddle and its ends in our DFT code, with the learned potential PET-MAD choosing the steps (91 atoms): 3,517 s on 16 vCPUs (Intel Xeon).", "r²SCAN+rVV10 single point on a slab in our DFT code, with a search for lower electronic states, 2 runs (88 to 91 atoms): 129 to 130 s each on 16 vCPUs (AMD EPYC).", "optB88-vdW single point on a slab in our DFT code, with a search for lower electronic states, 2 runs (88 to 91 atoms): 55 s each on 16 vCPUs (AMD EPYC).", "RPBE single point on a slab in our DFT code, with a search for lower electronic states, 2 runs (88 to 91 atoms): 42 to 133 s each on 16 vCPUs (AMD EPYC, Intel Xeon).", "rev-vdW-DF2 force constants of an adsorbate by finite differences in our DFT code (91 atoms): 340 s on 16 vCPUs (AMD EPYC)."]}